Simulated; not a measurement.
{"formula": "GdAg2", "space_group": "I4/mmm", "property": "relaxed structure and ground state", "method": {"name": "r²SCAN", "program": "dft", "in_general": "The crystal is relaxed with density functional theory in a plane-wave PAW code, using r²SCAN, a meta-GGA functional, with spin. DFT starts from a learned potential's guess (PET-MAD or PET-OMat) where that lies near the starting structure, and from the starting structure too where the guess goes far. A few collinear magnetic orders are tried wherever a moment survives, and the relaxation keeps the starting symmetry unless such an order lowers it. All this is at 0 K, for perfectly ordered crystals, without zero-point energy, spin–orbit coupling, a Hubbard U or long-range dispersion forces."}, "structure": {"cell": {"a": 3.747, "c": 9.299}, "sites": [["Gd", "2a", 0, 0, 0], ["Ag", "4e", 0, 0, 0.328]], "relaxed_in": "r²SCAN", "starting_structure": "a measured one from the Crystallography Open Database", "before_relaxation": {"space_group": "I4/mmm", "cell": {"a": 3.743, "c": 9.352}, "sites": [["Gd", "2a", 0, 0, 0], ["Ag", "4e", 0, 0, 0.327]]}}, "values": {"volume_Å3_per_atom": 21.76, "density_g_per_cm3": 9.49, "formation_energy_eV_per_atom": -0.249, "cohesive_energy_eV_per_atom": 3.5, "band_gap_eV": 0.0, "magnetic_order": "antiferromagnetic", "net_spin_moment_μB_per_formula_unit": 0.0, "largest_atomic_spin_moment_μB": 7.14}, "measured": ["Measured at an unlisted temperature: a = 3.743 Å and c = 9.352 Å (Gignoux et al., Journal of Magnetism and Magnetic Materials, 1991; COD 1509804). The relaxed volume is 0.3% smaller. In the measured cell, the relaxed fractional coordinates put every atom within 0.01 Å of its measured place."], "notes_on_the_results": {"notes": ["Relaxed GdAg₂: space group I4/mmm, 3 atoms in the primitive cell, 21.76 Å³ per atom, 9.49 g/cm³", "Neighbours: Gd has 10 Ag (2 at 3.05 and 8 at 3.09 Å) and 4 Gd at 3.75 Å. Ag has 5 Ag (4 at 3.02 and 1 at 3.20 Å) and 5 Gd (1 at 3.05 and 4 at 3.09 Å).", "Formation energy: −0.249 eV per atom, from ferromagnetic hcp Gd (space group P6_3/mmc) and fcc Ag (space group Fm-3m).", "Magnetism: antiferromagnetic, with no net moment. Spins are opposed in all of the Gd–Gd pairs at 3.75 Å and in none at 5.30 Å. The spins form alternating (110) layers, 2.6 Å apart. The moments within atomic spheres, whose radii are about 0.4 of each atom's shortest bond and so grow with it, are Gd ±7.14 μB.", "This is the lowest state found from four collinear starts. On the structure relaxed from parallel spins, rougher runs with fewer k-points give the states these energies in meV per Gd, by the share of Gd–Gd pairs that are opposed: this order (all at 3.74 Å and half at 5.37 Å), −17.3; half at 3.74 Å and half at 5.37 Å, −8.4; none at 3.74 Å and all at 5.37 Å, −5.7; parallel, 0. With each relaxed and with the full k-points, this state lies 14.4 meV per Gd below parallel spins.", "Band gap (r²SCAN): none, so it is a metal. The density of states at the Fermi level, averaged over about 0.1 eV, is 0.36 per eV per atom."]}, "run_times": {"this_calculation": ["r²SCAN single point, 6 runs (spin-polarised): from 4 s (3 atoms, 147 k-points) to 11 s (6 atoms, 288 k-points, light settings) on 4 vCPUs (AMD EPYC), summing to 44 s.", "r²SCAN single point (6 atoms, 1,944 k-points, spin-polarised): 9 s on 16 vCPUs (AMD EPYC).", "r²SCAN relaxation (3 atoms, 576 k-points, spin-polarised, 5 steps): 7 s on 4 vCPUs (AMD EPYC).", "r²SCAN relaxation, 2 runs (spin-polarised, 4 steps): 16 s (6 atoms, 1,944 k-points) and 20 s (3 atoms, 3,888 k-points) on 16 vCPUs.", "r²SCAN single point with band energies (6 atoms, 1,944 k-points, bands at 268 k-points, spin-polarised): 19 s on 16 vCPUs (AMD EPYC).", "Together these used 20 vCPU-minutes."]}}